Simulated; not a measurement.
{"formula": "LaZn2", "space_group": "P6/mmm", "property": "optical response and colour of a metal", "method": {"name": "r²SCAN", "program": "dft", "known_error": "In our tests on 21 metals, its reflectance near 633 nm missed the measured one by 4 percentage points in the median, but by 19 to 28 in copper, TiN and AuAl₂, and in an earlier test by 38 in VN."}, "notes": ["The spectrum is that of independent particles, without local fields or spin–orbit coupling. The free electrons' damping isn't calculated, but taken as 0.1 eV. The transitions between bands are smeared by 0.1 eV, and their lifetimes, which would smooth peaks and dips, are left out.", "A reflectance is a flat surface's at normal incidence, and the colour is that of its mirror reflection in daylight. They and ε are means over polarisations. The film is free-standing and has that mean ε, and the sunlight is AM1.5G. The sphere is far smaller than the wavelength, and a value for a range is a mean over photon energy. The dip is the lowest clear local minimum from 390 to 750 nm, and its place is only rough.", "These are the figures of the magnetic order that is given, and can change much with that order. The plasma energy and colour can be far off if the moments are false. r²SCAN misplaces the f levels of La, so the transitions from or to them are unreliable.", "The lowest plasmon is taken as the first energy at which ε₁ rises through zero with an ε₂ under 2, or under 5 if that zero is sharp. The strongest peak of energy loss can lie far higher. Over 8 eV ε₁ often grazes zero, so the plasmon can be many eV wide, and another zero could have counted. Its energy hasn't been tested against measurement."], "caution": "The crystal's structure or ground state is in some doubt; see the notes after the results.", "values": {"unscreened_plasma_energy_of_free_electrons_eV": 4.32, "least_unscreened_plasma_energy_over_polarisations_eV": 4.12, "polarisation_of_plasmon_and_onset": "along c", "lowest_plasmon_eV": 12.25, "interband_onset_eV": null, "reflectance_percent": {"450 nm": 58, "550 nm": 63, "633 nm": 60, "650 nm": 62}, "permittivity_at_633_nm": {"ε1": -6.9, "ε2": 16}, "dip_in_reflectance": {"wavelength_nm": 610, "reflectance_percent": 59}, "interband_ε2": {"0.5 eV": 47, "0.75 eV": 37, "1 eV": 35, "1.25 eV": 37, "1.5 eV": 25, "2 eV": 16, "3 eV": 5.9, "5 eV": 7.7}, "plasmonic_quality_−ε1/ε2_at_633_nm": 0.43, "colour_CIELAB": {"L*": 83, "a*": -5, "b*": 4, "C*": 7}, "sunlight_absorbed_by_an_opaque_piece_percent": 37, "daylight_through_a_10_nm_film_percent": 27, "width_of_hyperbolic_range_eV": 0.0, "absorption_of_a_small_sphere_in_water_um2_per_um3": {"400 to 700 nm": 27, "700 to 1350 nm": 4.9}, "mean_interband_ε2_from_800_to_2500_nm": 36}, "structure": {"cell": {"a": 4.591, "c": 3.757}, "sites": [["La", "1a", 0, 0, 0], ["Zn", "2d", "1/3", "2/3", 0.5]], "relaxed_in": "r²SCAN", "starting_structure": "a calculated one from the Alexandria database"}, "ground_state": {"method": "r²SCAN", "program": "dft", "energy_above_hull_meV_per_atom": 28, "magnetic_order": "ferromagnetic"}, "notes_on_the_results": {"notes": ["The free electrons' plasma energy is 4.32 eV (4.1 across c and 4.7 along c). The plasmon is given for light polarised along c, where the crystal conducts best. That polarisation's ε₁ first rises through zero at 4.25 eV, but with an ε₂ of 5.4 that is too damped to count as a plasmon. The lowest zero that is sharp, or has little loss, is the plasmon at 12.25 eV.", "Up to 8 eV, the mean ε₂ of the transitions between bands has a local peak of 9.3 at 4.6 eV. For light polarised along c, the ε₂ of the transitions between bands is already over 1 at 0.3 eV, the lowest energy that is looked at, so no onset is given. A clear window, in which it stays under 1 just above the plasmon, is looked for only where the plasmon lies under 5 eV.", "At 633 nm, by axis, ε is −4.1 + 16i across c and −12 + 15i along c. Depending on the polarisation, it reflects 56% across c and 69% along c, a contrast of 13 points.", "Between 0.5 and 5 eV, a small sphere of it in water absorbs with its most prominent peak at 3.08 eV, where its cross-section for each volume is 55 μm² per μm³ and ε is −1.8 + 5.1i for the polarisation that absorbs most. By 5 eV that cross-section has risen further, to 68. The sphere's plasmon needs ε₁ near −3.5 and a small ε₂.", "From 3.33 eV to 4.24 eV, ε₁ is negative for one polarisation and positive for another. But to count as hyperbolic it has to be larger in size than ε₂ in both, and no such range is 0.05 eV wide. Within that stretch it comes nearest at 3.73 eV, where ε is 2.9 + 5.9i across c and −2.9 + 5.9i along c.", "The remaining notes are on the crystal's structure and ground state.", "The crystal lies 28 meV per atom above another structure of this formula, one from the Materials Project in space group Imma.", "DFT often gives a metal weak moments that the real one lacks, so this one's may not be real."]}, "run_times": {"this_property": ["r²SCAN single point with independent-particle optics (3 atoms, 4,050 k-points, 51 bands, k·p interpolation between the k-points, spin-polarised): 89 s on 4 vCPUs (Intel Xeon)."]}}